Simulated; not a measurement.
{"formula": "K4PH", "space_group": "C2/c", "property": "spin–orbit splittings at the band edges", "method": {"name": "r²SCAN with spin–orbit coupling", "program": "dft", "known_error": "In our tests on 11 semiconductors with no atom heavier than tellurium, r²SCAN's split-off energies were typically 5% under the measured ones (in Carrier and Wei, arXiv:cond-mat/0403409), while its gaps are usually too narrow, and its spin splittings have had only one test against measurement (Sakano et al., arXiv:1205.3005)."}, "notes": ["The bands, and so the gap, were made self-consistent with spin–orbit coupling, with no atom moved.", "The crystal has an inversion, which with time reversal keeps every level twofold, so no band's spins are split.", "Coordinates of k are in the reciprocal axes of the conventional cell."], "caution": "The crystal's structure or ground state is in some doubt; see the notes after the results.", "values": {"r²SCAN_gap_without_the_coupling_eV": 0.95, "r²SCAN_gap_with_the_coupling_eV": 0.94, "valence_top_at": "near k = (0.75, 0, −0.17)", "conduction_bottom_at": "near k = (0.24, 0.01, 0.01)", "valence_spin_splitting_meV": 0, "valence_spin_splitting_coefficient_α_eV_Å": 0, "conduction_spin_splitting_meV": 0, "conduction_spin_splitting_coefficient_α_eV_Å": 0}, "structure": {"cell": {"a": 9.632, "b": 15.564, "c": 7.085, "beta": 128.26}, "sites": [["K", "8f", 0.1411, 0.2063, 0.1222], ["K", "8f", 0.2313, 0.4729, 0.2595], ["P", "4e", 0, 0.6319, 0.25], ["H", "4e", 0, 0.0769, 0.25]], "relaxed_in": "r²SCAN+rVV10", "starting_structure": "a calculated one from the Alexandria database"}, "ground_state": {"method": "r²SCAN+rVV10", "program": "dft", "energy_above_hull_meV_per_atom": 56, "magnetic_order": "none"}, "notes_on_the_results": {"notes": ["Without the coupling, neither edge is a threefold level that lies clear of the other bands, so no split-off energy is given.", "The remaining notes are on the crystal's structure and ground state.", "At its size, the gap in r²SCAN+rVV10 is typically 20 to 40% too narrow, by our tests, and can be under half the real one."]}, "run_times": {"this_property": ["r²SCAN single point, 2 runs (12 atoms): 8 s (24 k-points) and 17 s (90 k-points) on 4 vCPUs (Intel Xeon).", "r²SCAN single point with band energies, 2 runs (12 atoms, 60 k-points): 3 s (bands at 36 k-points) and 9 s (bands at 113 k-points) on 16 vCPUs.", "r²SCAN+SOC single point with band energies (12 atoms, 36 k-points, with a search for the band edges over many further k-points): 27 s on 16 vCPUs (Intel Xeon).", "Together these used 12 vCPU-minutes."]}}